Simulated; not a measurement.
{"formula": "Rb2BaO2", "space_group": "P2_1/c", "property": "refractive index and optical absorption", "method": {"name": "r²SCAN+rVV10 by independent particles, moved to HSE06's gap, without excitons, local fields, phonons or spin–orbit coupling", "program": "dft", "known_error": "In our tests on 54 crystals with direct gaps over 1.2 eV, it missed the refractive index measured below the gap by 3% on average, while Abbe numbers were about a quarter too high, and absorption near the edge was often only half the measured."}, "notes": ["The onsets share the error of HSE06's gap. In our tests on 150 semiconductors to which it gave 1 to 4 eV, HSE06 missed the measured gap by 0.3 eV on average, and was up to about 1 eV too narrow in ionic ones.", "The remaining notes are on the crystal's structure and ground state.", "The gap in r²SCAN+rVV10 is typically 20 to 30% too narrow, by our tests."], "caution": "The crystal's structure or ground state is in some doubt; see the notes after the results.", "structure": {"cell": {"a": 9.797, "b": 7.301, "c": 7.023, "beta": 93.11}, "sites": [["Rb", "4e", 0.0119, 0.254, 0.0092], ["Rb", "4e", 0.3256, 0.6657, 0.45], ["Ba", "4e", 0.3602, 0.132, 0.3675], ["O", "4e", 0.15, 0.5292, 0.7442], ["O", "4e", 0.4499, 0.0772, 0.7135]], "relaxed_in": "r²SCAN+rVV10", "starting_structure": "a calculated one from the Alexandria database"}, "values": {"refractive_index_at_long_wavelengths": 1.81, "electronic_permittivity": 3.29, "refractive_index_at_589_nm": 1.87, "refractive_index_at_589_nm_by_polarisation": {"at 13° from c": 1.84, "along b": 1.86, "at 16° from a": 1.9}, "birefringence_at_long_wavelengths": 0.049, "birefringence_at_589_nm": 0.058, "abbe_number": 19, "onset_of_direct_absorption_at_1_per_μm_eV": 3.5, "onset_above_band_gap_eV": 0.57, "onset_of_direct_absorption_at_10_per_μm_eV": 4.23, "direct_absorption_at_589_nm_per_μm": 0, "efficiency_of_an_ideal_solar_cell_0.5_μm_thick_by_direct_absorption_percent": 1.7}, "ground_state": {"method": "r²SCAN+rVV10", "program": "dft", "energy_above_hull_meV_per_atom": 33, "magnetic_order": "none"}, "notes_on_the_results": {"notes": ["Every transition is moved up by 0.96 eV, which makes the least direct gap 2.93 eV, as in HSE06. That is also its band gap, to within 0.02 eV.", "The transition across r²SCAN+rVV10's least direct gap, at Γ, is forbidden or nearly so: its Kane energy 2|p|²/m is under 0.01 eV. No transition at that point up to 3.0 eV higher has a mean Kane energy of 1 eV.", "Direct absorption that is under 1 per μm, but can still matter in a thick piece, begins at the least direct gap of 2.93 eV.", "Some polarisation reaches 1 per μm at 3.33 eV, and at 3.54 eV all of them do, a spread of 0.21 eV. The first polarisation lies at 44° from a and the last at 20° from c, 69° apart.", "Up to 10 eV, the mean ε₂, smoothed by 0.1 eV, has peaks of 2.1 at 4.8 eV, 2.4 at 5.6 eV, 3.0 at 6.3 eV and 3.0 at 6.9 eV.", "Sunlight (AM1.5G) offers 2.3 mA/cm² above the band gap of 2.92 eV, of which a film 500 nm thick on a mirror, with no reflection at its front, absorbs 0.7. With only the radiative loss of a perfect absorber with that gap, a film's efficiency would be 1.7%.", "The remaining notes are on the crystal's structure and ground state.", "Learned potentials relaxed some other structures of this formula and put them higher, and DFT didn't calculate them, so one may still be lower."]}, "run_times": {"this_property": ["HSE06 single point with band energies (20 atoms, 24 k-points, bands at 5 k-points): 39 s on 32 vCPUs (AMD EPYC).", "r²SCAN+rVV10 single point with independent-particle optics (20 atoms, 36 k-points, 18-point k-mesh for the optics, 192 bands, k·p interpolation between the k-points): 20 s on 16 vCPUs (Intel Xeon).", "r²SCAN+rVV10 single point with independent-particle optics (20 atoms, 36 k-points, 1 k-point for the optics, 55 empty bands): 19 s on 16 vCPUs (Intel Xeon).", "Together these used 31 vCPU-minutes."]}}